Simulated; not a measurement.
{"molecule": "IrO2I", "what": "The cross section and rate for the ionisation of iododioxoiridium by electrons, with its polarisability, in the gas", "formula": "IIrO2", "about": "Each species is calculated as one molecule in vacuum, in its lowest form found. Molecules are chosen to fill series, and some have never been made.", "series": ["The ions of MO2I, in the gas", "The ions of IrO2X, in the gas", "The ions of IrOₙI, in the gas", "The ions of IrO2Iₙ, in the gas"], "method": {"structure": "The lowest form found of the neutral, a singlet, from starts that the learned potential OrbMol-v2 proposed. It was relaxed in ωB97X-D3(BJ), in PySCF.", "cross_section": "The binary-encounter-Bethe (BEB) model of Kim and Rudd (Phys. Rev. A 50, 3954), a formula with no fitted constant, on the binding and kinetic energies of Hartree–Fock orbitals from PySCF 2.15.1. Those are in def2-TZVP. The level with the largest share (92%) of the orbital that ωB97X-D3(BJ)'s ion lacks is moved to ωB97M-V's vertical ionisation energy, as is any that lies above that, and the others keep Hartree–Fock's energies, which are often too deep. The rates depend strongly on those levels, so they're rougher than the peak. It's the total over all the ions that a collision gives, but leaves out excitation followed by autoionisation. Orbitals of like energies are listed together. Atoms beyond Ne have that basis uncontracted, and SBKJC core potentials, after Huo and Kim (Chem. Phys. Lett. 319, 576). Ionisation from those cores is left out.", "on_G₀W₀'s_levels": "The same sum, on ωB97X-D3(BJ)'s orbitals in that basis, with their binding energies from PySCF's G₀W₀ (density-fitted, by analytic continuation), and with no level moved. Each estimates a band of the photoelectron spectrum, without spin–orbit coupling, though beyond about 20 eV a real band often breaks up into satellites. Levels that DFT puts deeper than 40 eV only keep DFT's energies, and are marked so. A level's make-up is Löwdin's, in the free atoms' orbitals.", "dipole_and_polarisability": "ωB97M-V without its VV10 term, in PySCF, with all electrons in x2c-TZVPPall and diffuse functions. The polarisability is the electronic part alone, from the dipole in small static fields."}, "checks_against_measurements": ["On 1 measured peak cross section of a transition metal's compound, BEB on Hartree–Fock's levels is off by 0.30 Å² (2.0%), but that is too few to judge. BEB on G₀W₀'s levels is off by 9.7%.", "The rates, and the cross sections away from the peak, aren't checked.", "On 23 measured first photoelectron bands of transition metals' compounds (mostly closed shells), G₀W₀ is off by a mean of 0.25 eV (2.6%) and at most 0.7 eV, which passes the limit of 5% that was set beforehand. Their deeper levels aren't checked.", "On 16 measured polarisabilities (of hydrides, halides, three metallocenes and OsO4), ωB97M-V is off by a mean of 0.31 Å³ (3.6%), which passes the limit of 6% that was set beforehand, as do its trends. It had no case like this one, so this counts as unchecked."], "vertical_ionisation_energy_eV": {"ωB97M-V": 9.81, "PBE0-D3(BJ)": 9.68, "r²SCAN-D4": 9.46, "B2GP-PLYP-D3(BJ)": 9.54, "CCSD(T)": 9.61}, "Hartree–Fock_orbitals_[binding_eV,kinetic_eV,electrons]": [[10.5, 23.8, 2, "moved to the ionisation energy"], [11.0, 16.5, 2], [12.7, 35.9, 2], [13.4, 52.9, 2], [13.7, 47.4, 2], [14.9, 66.5, 2], [16.3, 55.7, 4], [17.7, 53.8, 2], [18.6, 58.8, 2], [19.8, 65.4, 2], [25.2, 11.9, 2], [35.4, 84.9, 2], [37.3, 78.0, 2], [71.4, 60.8, 4], [72.6, 59.8, 2], [119.6, 46.1, 2], [562.2, 794.7, 4]], "BEB_cross_section_Å²": {"10 eV": 0.0296, "12 eV": 0.502, "15 eV": 1.68, "20 eV": 4.02, "30 eV": 7.52, "50 eV": 10.4, "70 eV": 11.1, "100 eV": 10.9, "200 eV": 8.91, "500 eV": 5.38, "1000 eV": 3.31}, "its_peak": {"eV": 78, "Å²": 11.1}, "BEB_rate_coefficient_for_Maxwellian_electrons_m³_per_s": {"kT = 2 eV": {"value": 2.7e-16, "with_the_methods'_highest_and_lowest_ionisation_energies": [2.7e-16, 3.2e-16]}, "kT = 3 eV": {"value": 2.3e-15, "with_the_methods'_highest_and_lowest_ionisation_energies": [2.3e-15, 2.5e-15]}, "kT = 5 eV": {"value": 1.5e-14, "with_the_methods'_highest_and_lowest_ionisation_energies": [1.5e-14, 1.5e-14]}, "kT = 10 eV": {"value": 7.6e-14, "with_the_methods'_highest_and_lowest_ionisation_energies": [7.6e-14, 7.8e-14]}}, "on_G₀W₀'s_levels": {"G₀W₀_levels_[binding_eV,kinetic_eV,electrons,make-up]": [[9.7, 30.9, 2, "73% I 5p"], [10.5, 18.3, 2, "91% I 5p"], [11.1, 47.3, 2, "56% Ir 5d, 21% Ir 6s"], [11.9, 47.8, 2, "47% O 2p, 26% Ir 5d"], [12.6, 38.5, 2, "45% I 5p, 43% O 2p"], [13.0, 68.6, 2, "95% O 2p"], [13.8, 56.6, 2, "54% Ir 5d, 43% O 2p"], [14.3, 52.8, 2, "44% O 2p, 39% Ir 5d"], [15.8, 55.7, 2, "52% O 2p, 47% Ir 5d"], [16.4, 59.1, 2, "48% O 2p, 44% Ir 5d"], [16.8, 65.7, 2, "56% O 2p, 29% Ir 5d"], [21.9, 12.0, 2, "90% I 5s"], [29.4, 86.5, 2, "90% O 2s"], [31.1, 79.1, 2, "74% O 2s"], [63.2, 61.1, 4, "100% Ir 5p", "DFT's"], [65.2, 60.0, 2, "96% Ir 5p", "DFT's"], [107.1, 46.9, 2, "98% Ir 5s", "DFT's"], [525.5, 793.9, 4, "100% O 1s", "DFT's"]], "BEB_cross_section_Å²": {"10 eV": 0.043, "12 eV": 0.647, "15 eV": 2.3, "20 eV": 5.23, "30 eV": 9.2, "50 eV": 12.4, "70 eV": 13.0, "100 eV": 12.7, "200 eV": 10.3, "500 eV": 6.17, "1000 eV": 3.77}, "its_peak": {"eV": 75, "Å²": 13.0}, "BEB_rate_coefficient_for_Maxwellian_electrons_m³_per_s": {"kT = 2 eV": 3.7e-16, "kT = 3 eV": 3e-15, "kT = 5 eV": 1.9e-14, "kT = 10 eV": 9.4e-14}, "agreement": "Its first level, at 9.70 eV, is 2% below ωB97M-V's vertical ionisation energy without its spin–orbit shift. Its peak is 17% above that on Hartree–Fock's levels, and its rate at kT = 3 eV is 32% above theirs."}, "in_ωB97M-V": {"dipole_moment_D": 0.51, "mean_polarisability_Å³": 11.3}, "atoms_in_ωB97X-D3(BJ)_Å": "Ir 0.000 0.000 0.000; O 0.010 0.967 -1.358; O 1.013 -0.611 1.174; I -2.344 -0.817 0.425", "run_times": ["ωB97X-D3(BJ) relaxations of a neutral species, with its vibrations, and its single points in four functionals and with spin–orbit coupling, and its ions at that structure, its Hartree–Fock orbitals and its dipole in small fields, in PySCF (4 atoms): 791 s on 8 vCPUs (AMD EPYC).", "ωB97X-D3(BJ) single points of a neutral and its cation, with the neutral's Hartree–Fock orbitals and G0W0 levels, in PySCF (4 atoms): 49 s on 4 vCPUs (AMD EPYC)."]}